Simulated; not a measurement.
{"formula": "K2NiVS4", "space_group": "Fddd", "property": "band gap", "method": {"name": "HSE06, without phonons or spin–orbit coupling", "program": "dft", "known_error": "In our tests on 44 magnetic insulators of 3d metals, HSE06 missed the measured gap, mostly an edge of absorption, by 0.7 eV on average, and was usually too wide."}, "notes": ["The least direct gap is taken within one spin.", "HSE06's band edges were sought on its k-mesh, at points where the ground state's bands lie at or near their edges, and where its own levels pointed to a narrower gap. So a place that symmetry doesn't fix is usually taken from those bands, and is only rough.", "HSE06 can open a false gap in a magnetic chalcogenide, pnictide or intermetallic compound of V, Cr, Fe, Co or Ni that is really a metal, or make a real gap far too wide: in one of our tests three times the measured one.", "Coordinates of k are in the reciprocal axes of the conventional cell.", "The remaining notes are on the crystal's structure and ground state.", "r²SCAN's large moments can open a gap in a chalcogenide or pnictide of Fe, Co or Ni that is really a metal, as FeSe is, though a real gap may also be over twice as wide.", "r²SCAN can choose the wrong magnetic order, or give one to a crystal that really has none."], "caution": "The crystal's structure or ground state is in some doubt; see the notes after the results.", "values": {"band_gap_eV": 1.95, "gap_type": "indirect", "valence_top_at": "zone-boundary point k = (0.5, 0.5, 0.5)", "conduction_bottom_at": "zone-boundary point k = (0, 0, 1)", "least_direct_gap_eV": 2.03, "least_direct_gap_at": "near k = (0.5, 0.17, 0.5)"}, "structure": {"origin_choice": 2, "cell": {"a": 5.375, "b": 12.843, "c": 22.831}, "sites": [["K", "16g", 0.125, 0.125, 0.4466], ["Ni", "8a", 0.125, 0.125, 0.125], ["V", "8b", 0.125, 0.125, 0.625], ["S", "32h", 0.114, 0.2786, 0.9291]], "relaxed_in": "r²SCAN", "starting_structure": "a guess, made by putting other elements into another crystal's structure, and relaxing or resizing it with learned potentials"}, "ground_state": {"method": "r²SCAN", "program": "dft", "energy_above_hull_meV_per_atom": 0, "band_gap_eV": 0.44, "magnetic_order": "ferromagnetic", "kind_of_order_is_decided_in_this_method": false}, "notes_on_the_results": {"notes": ["Both edges belong to the minority spin.", "The remaining notes are on the crystal's structure and ground state.", "The magnetic order is undecided, since the lowest states are too close to rank with confidence.", "A distortion to a lower symmetry shifts atoms by up to 0.05 Å, which is averaged out in the structure that is given."]}, "run_times": {"this_property": ["HSE06 single point with band energies (16 atoms, 24 k-points, bands at 5 k-points, spin-polarised): 2.0 min on 16 vCPUs (Intel Xeon)."]}}